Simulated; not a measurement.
{"formula": "MgNi3Sn3", "space_group": "R-3", "property": "Mössbauer parameters", "of": {"nucleus": "119Sn"}, "method": {"name": "r²SCAN", "program": "dft", "known_error": "In our tests its isomer shifts missed 27 measured ones by 0.12 mm/s on average, and its splittings were typically a quarter off, and too large for tin(II)."}, "notes": ["The parameters are for atoms at rest. Velocities are for the γ ray of 23.87 keV. The splitting has the sign of eQVzz, for the excited level's tabulated quadrupole moment Q of −132 mb (Stone, IAEA, INDC(NDS)-0833, 2021).", "The isomer shift is against CaSnO₃ or SnO₂, from the density at the nucleus by a straight line that is fitted to the measured shifts of 27 sites. How well it ranks similar crystals hasn't been tested.", "Spin–orbit coupling is left out, which can move the gradients at and beside Sn. In our tests it moved some heavy elements' by next to nothing, and Bi's in Bi₂Se₃ by over half."], "values": {"sites": {"Sn": {"isomer_shift_mm_per_s": 1.72, "quadrupole_splitting_mm_per_s": 1.21, "Vzz_1e21_V_per_m2": -13.6, "asymmetry": 0.68, "Vzz_axis": "towards a neighbouring Ni"}}}, "structure": {"cell": {"a": 7.562, "c": 15.206}, "sites": [["Mg", "6c", 0, 0, 0.1685], ["Ni", "18f", 0.0024, 0.3465, 0.445], ["Sn", "18f", 0.0068, 0.3152, 0.609]], "relaxed_in": "r²SCAN", "starting_structure": "a calculated one from the Alexandria database"}, "ground_state": {"method": "r²SCAN", "program": "dft", "energy_above_hull_meV_per_atom": 78, "magnetic_order": "none"}, "notes_on_the_results": {"notes": ["By Löwdin's projections, Sn's valence shell holds 1.48 s and 2.99 p electrons, of which the p orbital along the axis of Vzz holds 1.08 electrons, and the two across it 0.96 each on average. These counts move charge from anions to cations, so they compare only between sites with like neighbours, and to about 0.03 electron. In our tests an imbalance of under 0.2 electron followed the gradient poorly. In a few test crystals an s electron was worth about +3.6 mm/s of shift, and a p electron −0.4."]}, "run_times": {"this_property": ["r²SCAN single point with electric field gradients, 2 runs (14 atoms): 11 s (400 k-points) and 16 s (10×10×10 k-mesh) on 16 vCPUs.", "r²SCAN single point (14 atoms, 400 k-points): 14 s on 16 vCPUs (AMD EPYC).", "Together these used 11 vCPU-minutes."]}}